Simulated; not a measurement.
{"formula": "K2MoO4", "space_group": "C2/m", "property": "surface energy and band edges", "of": {"face": "(0 0 1)", "termination": "2 O, with KMo at 1.05 Å beneath it as cut"}, "method": {"name": "r²SCAN on a slab, with HSE06 for the band edges that are marked so", "program": "dft", "known_error": "In our tests on ten faces, ionisation energies were on average 0.4 eV off in HSE06 and 0.8 in r²SCAN, and up to 1.1 and 1.7 too low (MgO), and seven faces' affinities 0.3 and 0.4 eV off on average, and up to 0.9 and 1.2; the surface energy is untested."}, "notes": ["The cut breaks 21.4 K–O (2.77 to 2.91 Å) bonds per nm², for the two new faces together.", "The slab is bare and stoichiometric. A learned potential (PET-OMat) chose its cut and starting positions, from which r²SCAN relaxed it, with its middle held. A reconstruction may have been missed.", "The remaining notes are on the crystal's structure and ground state.", "In a wide-gap oxide of Ti, V, Nb, Ta, Mo or W, the gap in r²SCAN is typically 0 to 15% below the measured edge of absorption, by our tests."], "structure": {"cell": {"a": 12.344, "b": 6.052, "c": 7.513, "beta": 115.57}, "sites": [["K", "4i", 0.01, 0, 0.2352], ["K", "4i", 0.3443, 0, 0.2521], ["Mo", "4i", 0.3246, 0, 0.7751], ["O", "4i", 0.1682, 0, 0.6188], ["O", "4i", 0.4122, 0, 0.6405], ["O", "8j", 0.1422, 0.2616, 0.0746]], "relaxed_in": "r²SCAN", "starting_structure": "a measured one from the Crystallography Open Database", "slab": {"atoms": 42, "thickness_A": 20.3, "surface_cell": {"a": 6.05, "b": 6.87, "gamma": 116.1}}}, "values": {"surface_energy_J_per_m2": 0.35, "ionisation_energy_eV": 7.28, "electron_affinity_eV": 2.49, "ionisation_energy_hse06_eV": 8.04, "electron_affinity_hse06_eV": 2.17, "gap_at_face_eV": 4.78, "tensile_surface_stress_averaged_over_directions_N_per_m": 0.1, "outer_atoms_move_out_from_slab_middle_A": {"O": -0.07}}, "ground_state": {"method": "r²SCAN", "program": "dft", "energy_above_hull_meV_per_atom": 0, "magnetic_order": "none"}, "notes_on_the_results": {"notes": ["Another cut of this face gives 0.25 J/m²."]}, "run_times": {"this_property": ["The learned potential PET-OMat, first guess at the structure, which DFT may not use (14 atoms): 8 s on 4 vCPUs (AMD EPYC).", "The learned potential PET-OMat, screening and relaxations of candidate slabs, 3 runs (at most 128 atoms): from 87 s (1 face) to 12 min (16 faces) on 16 vCPUs, summing to 15 min.", "r²SCAN relaxation in a fixed cell, 2 runs (28 atoms, 9 k-points, cell with vacuum): 52 s (6 steps) and 61 s (4 steps) on 4 vCPUs (Intel Xeon).", "r²SCAN relaxation in a fixed cell, 6 runs (9 k-points, cell with vacuum): from 13 s (28 atoms, 4 steps) to 26 s (42 atoms, 6 steps) on 16 vCPUs (Intel Xeon), summing to 2.0 min.", "r²SCAN single point, 10 runs: from 9 s (14 atoms, 60 k-points) to 33 s (28 atoms, 12 k-points, cell with vacuum) on 4 vCPUs, summing to 3.5 min.", "r²SCAN single point, 5 runs (cell with vacuum): from 16 s to 31 s (both of those: 42 atoms, 16 k-points) on 16 vCPUs (Intel Xeon), summing to 2.1 min.", "r²SCAN single point with band energies, 4 runs (42 atoms, cell with vacuum): from 27 s to 49 s (both of those: 16 k-points, bands at 13 k-points) on 16 vCPUs (Intel Xeon), summing to 2.6 min.", "r²SCAN single point with band energies, 2 runs (14 atoms, bands at 1 k-point): 11 s (3×3×3 k-mesh) and 13 s (30 k-points) on 4 vCPUs (Intel Xeon).", "HSE06 single point with band energies (14 atoms, 3×3×3 k-mesh, bands at 5 k-points): 10 s on 16 vCPUs (Intel Xeon).", "HSE06 single point, 4 runs (28 atoms, 4 k-points, cell with vacuum): 24 to 31 s each on 16 vCPUs (Intel Xeon), summing to 1.8 min.", "Together these used 6.8 vCPU-hours.", "These runs were for 4 cuts of its faces together."]}}